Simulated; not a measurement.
{"formula": "NaSm3GeS7", "space_group": "P6_3", "property": "piezoelectric response", "method": {"name": "r²SCAN, from the Berry phases and stresses of strained cells, the Born charges and the vibrations at Γ, at 0 K", "program": "our DFT code", "known_error": "In our tests of r²SCAN on three crystals like wurtzite, d₃₃ was 2 to 20% from the measured one, and a soft crystal's coefficients, or those whose electrons' and atoms' parts largely cancel, can be much further off; none of those tests used our PAW files with 4f in the core."}, "notes": ["The coefficients are the independent ones of one domain, in Voigt's notation, with x along a and y in the plane of a and b. e is for a held strain, and d for a free crystal. Both change sign in the inverted crystal.", "The remaining notes are on the crystal's structure and ground state.", "Sm is calculated as trivalent, with its 4f electrons held in the core, so their moment and levels are left out. Its PAW file is pslibrary's, regenerated with an added f projector that was set by agreement with VASP.", "Sm's empty 4f level may really lie below the conduction band, and narrow the gap.", "The gap in r²SCAN is usually too narrow, unless a real 4f level lies inside it."], "structure": {"cell": {"a": 10.135, "c": 5.831}, "sites": [["Na", "2a", 0, 0, 0], ["Sm", "6c", 0.1298, 0.361, 0.2769], ["Ge", "2b", "1/3", "2/3", 0.8605], ["S", "2b", "1/3", "2/3", 0.4856], ["S", "6c", 0.0951, 0.2595, 0.7474], ["S", "6c", 0.1046, 0.5849, 0.017]], "relaxed_in": "r²SCAN", "starting_structure": "a calculated one from the Materials Project"}, "values": {"largest_longitudinal_e_C_per_m2": 1.61, "largest_longitudinal_d_pC_per_N": 37.8, "largest_shear_d_pC_per_N": 41.9, "size_of_hydrostatic_d_pC_per_N": 7.1, "largest_longitudinal_g_mV_m_per_N": 158, "largest_thickness_coupling_k2_percent": 15.1, "largest_shear_thickness_coupling_k2_percent": 16.5, "largest_clamped_film_e31f_C_per_m2": 1.33, "largest_harvesting_figure_GPa": 9.0, "e_C_per_m2": {"e14": -0.1, "e15": -0.21, "e31": -0.32, "e33": 1.61}, "d_pC_per_N": {"d14": -2.2, "d15": -4.7, "d31": -15.4, "d33": 37.8}, "elastic_constants_GPa": {"C11": 117, "C12": 38.1, "C13": 54.4, "C33": 86.9, "C44": 44.4}}, "ground_state": {"method": "r²SCAN", "program": "our DFT code", "energy_above_hull_meV_per_atom": 18, "magnetic_order_without_4f_moments": "none"}, "notes_on_the_results": {"notes": ["The longitudinal e is largest in size along c, at +1.61 C/m². Of that, +0.12 comes from the electrons with the atoms held, and +1.49 from the atoms' shifts, to which the vibration at 116 cm⁻¹ (60% S, 23% Na and 12% Sm, by kinetic energy) gives +0.97.", "A plate's most nearly longitudinal thickness vibration has a coupling k² of up to 15.1%, with the plate's normal along c. Along it, the static permittivity with the cell held is 19.0, and the stiffness against stretching is 87 GPa. A shear thickness vibration's k² is up to 16.5%, with the normal along any direction 34° from c. Its motion is along (x, y, z) = (0.76, −0.02, −0.65) if the normal lies between x and z, with an e of 0.87 C/m² in size and a stiffness at zero field of 24.5 GPa. The static permittivity along that normal is 17.5.", "In a film that its substrate holds in the plane, the transverse coefficient e₃₁,f, which is the charge on its faces for a stretch in the plane, is up to 1.33 C/m² in size, with the film's normal along c. With that normal, e₃₁,f is −1.33 C/m² for any stretch in the plane. Of the −1.33, −0.11 comes from the electrons with the atoms held, and −1.22 from the atoms' shifts. The harvesting figure e₃₁,f²/ε is up to 9.0 GPa, with the normal along c, where the film's relative permittivity is 22.4.", "In size, the largest longitudinal d is 37.8 pC/N, along c. The largest voltage coefficient g of a plate with electrodes on its faces, which is d over the free crystal's permittivity, both along its normal, is 158 mV m/N, along c. The largest shear coefficient of any cut is 41.9 pC/N in size, with the field along any direction 34° from c, and the shear in a plane that contains the field. The hydrostatic coefficient, which is the polarisation that an equal pressure on all sides gives, is 7.1 pC/N in size. For a field along the polar axis, in whichever sense gives the larger result, the least of the three principal strain coefficients is −15.4 pC/N."]}, "run_times": {"this_property": ["Our DFT code, r²SCAN DFPT Γ-point phonons, permittivity and Born charges with their ground state (24 atoms, 45 k-points, 288-point k-mesh for the field's response in a reduced basis): 31 min on 16 vCPUs (Intel Xeon).", "Our DFT code, r²SCAN single point with Berry-phase polarisation, 3 runs (24 atoms, 45 k-points): 66 to 71 s each on 4 vCPUs (Intel Xeon), summing to 3.4 min.", "Our DFT code, r²SCAN single point with Berry-phase polarisation, 2 runs (24 atoms, 45 k-points): 15 to 20 s each on 16 vCPUs (AMD EPYC).", "Together these used 8.6 vCPU-hours."]}}